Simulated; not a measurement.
{"formula": "Ta5FeRu6", "space_group": "Immm", "property": "electric field gradients and quadrupole couplings", "method": {"name": "r²SCAN", "program": "dft", "known_error": "In our tests on 74 crystals, none a known magnet or with a U, 83 quadrupole couplings lay typically 10% from the measured ones, but small ones can be far off, and in four salts with nearly degenerate d orbitals Fe's Mössbauer splittings were mostly 1.6 to 3 times too large."}, "notes": ["The gradients are for atoms at rest. Vzz is the tensor's principal value of largest size. A coupling is the size of eQVzz/h, for the isotope's tabulated quadrupole moment Q (Stone, IAEA, INDC(NDS)-0833, 2021). A site's number counts its element's sites in the structure's order.", "Spin–orbit coupling is left out, which can move the gradients at and beside Ta. In our tests it moved some heavy elements' by next to nothing, and Bi's in Bi₂Se₃ by over half.", "The gradients are those of the magnetic state, whose order, uneven filling of the orbitals or slight distortion can give a site a gradient or an asymmetry that the structure's symmetry forbids. Where it makes a site's atoms differ, the largest is given. An NQR line leaves out the hyperfine field of that order, which would split it.", "The remaining notes are on the crystal's structure and ground state.", "r²SCAN puts the magnetic metals Cr, Fe and Co too low in energy beside many of their compounds, so one that has been made can seem unstable, most of all where that element is among its competing phases.", "r²SCAN can give a metal moments that are too large, or that the real one lacks, and can choose the wrong order."], "caution": "Some of these results are doubtful; see the notes after them.", "values": {"sites": {"Ta1": {"Vzz_1e21_V_per_m2": -10.3, "asymmetry": 0.07, "isotope": "181Ta", "quadrupole_coupling_size_MHz": 791, "highest_NQR_line_MHz": 169}, "Ta2": {"Vzz_1e21_V_per_m2": -5.63, "asymmetry": 0.56, "isotope": "181Ta", "quadrupole_coupling_size_MHz": 431, "highest_NQR_line_MHz": 89.4}, "Ta3": {"Vzz_1e21_V_per_m2": 2.2, "asymmetry": 0.94, "isotope": "181Ta", "quadrupole_coupling_size_MHz": 169, "highest_NQR_line_MHz": 32.7}, "Fe": {"Vzz_1e21_V_per_m2": 4.44, "asymmetry": 0.21}, "Ru1": {"Vzz_1e21_V_per_m2": 1.66, "asymmetry": 0.35, "Vzz_axis": "along c", "isotope": "101Ru", "quadrupole_coupling_size_MHz": 18.4, "highest_NQR_line_MHz": 5.4}, "Ru2": {"Vzz_1e21_V_per_m2": 3.27, "asymmetry": 0.58, "Vzz_axis": "at 20° to its shortest bond (to Ta)", "isotope": "101Ru", "quadrupole_coupling_size_MHz": 36.3, "highest_NQR_line_MHz": 10.3}}}, "structure": {"cell": {"a": 4.286, "b": 6.744, "c": 12.76}, "sites": [["Ta", "2a", 0, 0, 0], ["Ta", "4i", 0, 0, 0.3553], ["Ta", "4j", 0.5, 0, 0.1783], ["Fe", "2d", 0.5, 0, 0.5], ["Ru", "4h", 0, 0.2754, 0.5], ["Ru", "8l", 0, 0.2347, 0.1674]], "relaxed_in": "r²SCAN", "starting_structure": "a calculated one from the Alexandria database"}, "ground_state": {"method": "r²SCAN", "program": "dft", "energy_above_hull_meV_per_atom": 37, "magnetic_order": "antiferromagnetic"}, "notes_on_the_results": {"notes": ["By Löwdin's projections, Ru1's d orbitals hold 7.38 electrons, and dxy + dx²−y² − (dxz + dyz)/2 − dz² is +0.05, with z along the axis of Vzz; Ru2's d orbitals hold 7.36 electrons, and dxy + dx²−y² − (dxz + dyz)/2 − dz² is −0.01, with z along the axis of Vzz. These counts move charge from anions to cations, so they compare only between sites with like neighbours, and to about 0.03 electron. A positive imbalance makes Vzz more positive, but uneven p orbitals, which aren't counted, often outweigh it.", "At Ta1, Ta2, Ta3 and Fe, a coarser mesh of k-points may change the gradient by up to a quarter, or by 0.04 × 10²¹ V/m² where it is small.", "Where the asymmetry is near 1, Vzz's sign and axis say little."]}, "run_times": {"this_property": ["r²SCAN single point with electric field gradients, 2 runs (24 atoms, spin-polarised): 98 s (288 k-points) and 2.5 min (540 k-points) on 16 vCPUs (AMD EPYC).", "r²SCAN single point (24 atoms, 288 k-points, spin-polarised): 1.8 min on 16 vCPUs (AMD EPYC).", "Together these used 95 vCPU-minutes."]}}